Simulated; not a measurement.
{"formula": "SrMgZnF6", "space_group": "P-31c", "property": "infrared spectrum", "method": {"name": "r²SCAN, from the harmonic vibrations at Γ and the Born charges", "program": "dft", "known_error": "In our tests of r²SCAN on 200 measured infrared and Raman lines of 41 crystals, half of the frequencies were within 1.6% and nine in ten within 7%, soft ones worst, but no intensity was compared with a measurement."}, "notes": ["By symmetry, the optical modes are 3A1g + 8Eg, seen in Raman spectra alone; 5A2u + 9Eu, seen in infrared spectra alone; and 4A1u + 5A2g, seen in neither.", "Only a few kinds of bond are examined in naming a mode's motion, so it may also stretch others.", "The lines are at their harmonic, transverse frequencies. Stability away from Γ wasn't calculated. Intensities are areas, averaged over directions and for a mole of the formula as it's written. A relative one has the largest as 100, and is null where symmetry forbids the line. Brackets give the direction of the field that is absorbed. Only the main shares of the kinetic energy are given.", "The remaining notes are on the crystal's structure and ground state.", "The gap of a halide in r²SCAN is typically 25 to 35% too narrow, by our tests."], "structure": {"cell": {"a": 5.268, "c": 10.397}, "sites": [["Sr", "2b", 0, 0, 0], ["Mg", "2c", "1/3", "2/3", 0.25], ["Zn", "2d", "2/3", "1/3", 0.25], ["F", "12i", 0.0065, 0.3696, 0.1439]], "relaxed_in": "r²SCAN", "starting_structure": "a calculated one from the Alexandria database"}, "values": {"infrared_active_lines": 14, "strongest_line_cm-1": 376, "its_intensity_km_per_mol": 670, "total_intensity_km_per_mol": 2043, "highest_polar_longitudinal_frequency_cm-1": 529, "lines": [{"frequency_cm-1": 84, "symmetry": "Eg", "relative_intensity": null, "raman_active": true, "kinetic_energy": "F 56%, Zn 34%"}, {"frequency_cm-1": 98, "symmetry": "A2u (∥ c)", "relative_intensity": 14, "raman_active": false, "kinetic_energy": "F 67%, Sr 33%"}, {"frequency_cm-1": 100, "symmetry": "A2g", "relative_intensity": null, "raman_active": false, "kinetic_energy": "F 52%, Zn 44%"}, {"frequency_cm-1": 106, "symmetry": "Eu (⊥ c)", "relative_intensity": 0, "raman_active": false, "kinetic_energy": "Sr 55%, F 45%"}, {"frequency_cm-1": 121, "symmetry": "Eu (⊥ c)", "relative_intensity": 0, "raman_active": false, "kinetic_energy": "F 56%, Sr 40%"}, {"frequency_cm-1": 136, "symmetry": "Eg", "relative_intensity": null, "raman_active": true, "kinetic_energy": "F 97%"}, {"frequency_cm-1": 136, "symmetry": "Eu (⊥ c)", "relative_intensity": 27, "raman_active": false, "kinetic_energy": "Sr 59%, F 34%"}, {"frequency_cm-1": 154, "symmetry": "A2g", "relative_intensity": null, "raman_active": false, "kinetic_energy": "F 39%, Zn 37%, Mg 24%"}, {"frequency_cm-1": 156, "symmetry": "A2u (∥ c)", "relative_intensity": 0, "raman_active": false, "kinetic_energy": "Zn 59%, Mg 18%, F 15%"}, {"frequency_cm-1": 167, "symmetry": "A1u", "relative_intensity": null, "raman_active": false, "kinetic_energy": "Sr 89%"}, {"frequency_cm-1": 195, "symmetry": "Eu (⊥ c)", "relative_intensity": 12, "raman_active": false, "kinetic_energy": "F 61%, Zn 30%"}, {"frequency_cm-1": 196, "symmetry": "A1u", "relative_intensity": null, "raman_active": false, "kinetic_energy": "F 95%"}, {"frequency_cm-1": 203, "symmetry": "Eg", "relative_intensity": null, "raman_active": true, "kinetic_energy": "F 73%, Zn 26%"}, {"frequency_cm-1": 216, "symmetry": "A1g", "relative_intensity": null, "raman_active": true, "kinetic_energy": "F 100%"}, {"frequency_cm-1": 242, "symmetry": "A2g", "relative_intensity": null, "raman_active": false, "kinetic_energy": "F 76%, Mg 23%"}, {"frequency_cm-1": 257, "symmetry": "A2u (∥ c)", "relative_intensity": 9, "raman_active": false, "kinetic_energy": "F 55%, Sr 30%"}, {"frequency_cm-1": 269, "symmetry": "Eu (⊥ c)", "relative_intensity": 6, "raman_active": false, "kinetic_energy": "F 97%", "motion": "stretches Zn–F"}, {"frequency_cm-1": 274, "symmetry": "Eg", "relative_intensity": null, "raman_active": true, "kinetic_energy": "F 94%", "motion": "stretches Zn–F"}, {"frequency_cm-1": 285, "symmetry": "Eu (⊥ c)", "relative_intensity": 24, "raman_active": false, "kinetic_energy": "F 50%, Zn 30%, Mg 17%"}, {"frequency_cm-1": 289, "symmetry": "Eg", "relative_intensity": null, "raman_active": true, "kinetic_energy": "F 56%, Zn 25%, Mg 18%"}, {"frequency_cm-1": 324, "symmetry": "Eu (⊥ c)", "relative_intensity": 2, "raman_active": false, "kinetic_energy": "F 95%"}, {"frequency_cm-1": 325, "symmetry": "Eg", "relative_intensity": null, "raman_active": true, "kinetic_energy": "F 98%"}, {"frequency_cm-1": 357, "symmetry": "A2u (∥ c)", "relative_intensity": 24, "raman_active": false, "kinetic_energy": "F 83%, Zn 15%", "motion": "stretches Zn–F"}, {"frequency_cm-1": 373, "symmetry": "A2g", "relative_intensity": null, "raman_active": false, "kinetic_energy": "F 84%", "motion": "stretches Zn–F"}, {"frequency_cm-1": 376, "symmetry": "Eu (⊥ c)", "relative_intensity": 100, "raman_active": false, "kinetic_energy": "F 68%, Mg 27%", "motion": "stretches Zn–F"}, {"frequency_cm-1": 379, "symmetry": "Eg", "relative_intensity": null, "raman_active": true, "kinetic_energy": "F 71%, Mg 25%", "motion": "stretches Zn–F"}, {"frequency_cm-1": 403, "symmetry": "A1g", "relative_intensity": null, "raman_active": true, "kinetic_energy": "F 100%"}, {"frequency_cm-1": 408, "symmetry": "A1u", "relative_intensity": null, "raman_active": false, "kinetic_energy": "F 100%"}, {"frequency_cm-1": 429, "symmetry": "A2u (∥ c)", "relative_intensity": 49, "raman_active": false, "kinetic_energy": "Mg 57%, F 41%", "motion": "stretches Mg–F"}, {"frequency_cm-1": 448, "symmetry": "Eu (⊥ c)", "relative_intensity": 37, "raman_active": false, "kinetic_energy": "F 55%, Mg 43%", "motion": "stretches Mg–F"}, {"frequency_cm-1": 452, "symmetry": "A1g", "relative_intensity": null, "raman_active": true, "kinetic_energy": "F 100%"}, {"frequency_cm-1": 453, "symmetry": "Eg", "relative_intensity": null, "raman_active": true, "kinetic_energy": "F 55%, Mg 43%", "motion": "stretches Mg–F"}, {"frequency_cm-1": 461, "symmetry": "A1u", "relative_intensity": null, "raman_active": false, "kinetic_energy": "F 94%"}, {"frequency_cm-1": 524, "symmetry": "A2g", "relative_intensity": null, "raman_active": false, "kinetic_energy": "F 49%, Mg 43%", "motion": "stretches Mg–F"}]}, "ground_state": {"method": "r²SCAN", "program": "dft", "energy_above_hull_meV_per_atom": 17, "magnetic_order": "none"}, "notes_on_the_results": {"notes": ["The Born charges, as means over directions and each element's atoms, are 2.44 for Sr, 1.97 for Mg, 2.15 for Zn and −1.09 for F. A line's dipole needn't follow from the mean Born charges, since their principal values run from −1.41 to −0.76 for F."]}, "run_times": {"this_property": ["r²SCAN DFPT Γ-point phonons, permittivity and Born charges with their ground state (18 atoms, 48 k-points, further k-points of its own for the field's response): 34 s on 16 vCPUs (AMD EPYC)."]}}